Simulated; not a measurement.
{"formula": "Ba3SrSi2O8", "space_group": "P-3m1", "property": "Seebeck coefficient against doping and temperature", "of": {"carriers": "electrons"}, "method": {"name": "Boltzmann equation at a constant relaxation time, on r²SCAN's bands with spin–orbit coupling", "program": "The DFT code and BoltzTraP2 26.3.1", "known_error": "In our only tests with gaps over 1 eV in r²SCAN, on three oxides and TiCoSb, whose gaps reach 2.2 eV, it fell short of all 14 measured coefficients, typically by a third."}, "notes": ["BoltzTraP2 interpolated the bands from 73 k-points that symmetry leaves distinct, and misses further points near the edges by about 1 meV.", "Each mass is that of one parabolic band with as many electrons and the same conductivity or Seebeck coefficient.", "The values without an axis are for grains of all orientations side by side.", "While one sign of carrier conducts, the coefficient depends on how the relaxation time changes with energy, and not on its length. The second set of values has scattering in proportion to the density of states, which in doped crystals missed measurements by more, nearly always falling short, and sometimes had the wrong sign.", "Doping only moves the Fermi level in the static crystal's bands, which is crude at 10²¹ per cm³. Phonon drag and polarons are left out, and whether the crystal can be so doped or so heated isn't calculated.", "The remaining notes are on the crystal's structure and ground state.", "The gap in r²SCAN is typically 20 to 30% too narrow, by our tests."], "caution": "Some of these results are doubtful; see the notes after them.", "values": {"net_doping_per_cm3": [1e+18, 1e+19, 1e+20, 1e+21], "seebeck_coefficient_microvolt_per_K": {"300 K": [-590, -395, -214, -69], "600 K": [-692, -494, -299, -122], "900 K": [-743, -544, -348, -160]}, "seebeck_coefficient_with_scattering_by_density_of_states_microvolt_per_K": {"300 K": [-459, -270, -136, -44], "600 K": [-613, -416, -233, -87], "900 K": [-682, -485, -292, -123]}, "seebeck_coefficient_by_axis_microvolt_per_K": {"a": {"300 K": [-589, -394, -214, -72], "600 K": [-696, -498, -304, -130], "900 K": [-750, -552, -355, -169]}, "c": {"300 K": [-593, -397, -216, -61], "600 K": [-683, -485, -288, -100], "900 K": [-721, -523, -325, -131]}}, "conductivity_over_relaxation_time_1e18_per_ohm_m_s": {"300 K": [0.025, 0.25, 2.4, 24], "600 K": [0.024, 0.24, 2.3, 23], "900 K": [0.023, 0.23, 2.3, 22]}, "conductivity_over_relaxation_time_by_axis_1e18_per_ohm_m_s": {"a": {"300 K": [0.027, 0.27, 2.6, 26], "600 K": [0.026, 0.26, 2.6, 25], "900 K": [0.025, 0.25, 2.5, 25]}, "c": {"300 K": [0.021, 0.21, 2.0, 20], "600 K": [0.019, 0.19, 1.9, 17], "900 K": [0.017, 0.17, 1.7, 15]}}, "fermi_level_above_the_conduction_band_bottom_eV": {"300 K": [-0.1, -0.03, 0.04, 0.17], "600 K": [-0.27, -0.15, -0.02, 0.15], "900 K": [-0.46, -0.28, -0.1, 0.13]}, "conductivity_mass_in_electron_masses": {"300 K": [1.1, 1.1, 1.2, 1.2], "600 K": [1.2, 1.2, 1.2, 1.2], "900 K": [1.2, 1.2, 1.2, 1.3]}, "seebeck_mass_in_electron_masses": {"300 K": [2.1, 2.2, 2.3, 2.4], "600 K": [2.3, 2.3, 2.4, 2.3], "900 K": [2.3, 2.3, 2.3, 2.2]}, "highest_power_factor_over_relaxation_time_1e10_W_per_m_K2_s": {"300 K": 14, "600 K": 35, "900 K": 56}, "doping_at_that_power_factor_per_cm3": {"300 K": 4e+20, "600 K": 7e+20, "900 K": 1e+21}, "seebeck_coefficient_at_that_power_factor_microvolt_per_K": {"300 K": -127, "600 K": -146, "900 K": -160}, "gap_of_these_bands_eV": 5.27}, "structure": {"cell": {"a": 5.871, "c": 7.515}, "sites": [["Ba", "1a", 0, 0, 0], ["Ba", "2d", "1/3", "2/3", 0.3234], ["Sr", "1b", 0, 0, 0.5], ["Si", "2d", "1/3", "2/3", 0.7869], ["O", "2d", "1/3", "2/3", 1.0009], ["O", "6i", 0.1833, 0.8167, 0.7046]], "relaxed_in": "r²SCAN", "starting_structure": "a calculated one, made by putting other elements into a structure from the Materials Project or the Crystallography Open Database and relaxing it with the learned potential PET-OMat"}, "ground_state": {"method": "r²SCAN", "program": "dft", "energy_above_hull_meV_per_atom": 43, "magnetic_order": "none"}, "notes_on_the_results": {"notes": ["The bands have a gap of 5.27 eV, against a gap of 5.29 eV without spin–orbit coupling.", "Within 0.3 eV of their bottom, the conduction bands have minima at Γ (one valley), at Γ (one valley, 0.02 eV higher) and at Γ (one valley, 0.05 eV higher).", "The highest power factor is sought among the dopings of 10¹⁷ to 10²¹ per cm³ that give the coefficient the carriers' own sign, and leave the Fermi level within 0.5 eV of the gap. At 900 K it is still rising at one of those limits."]}, "run_times": {"this_property": ["r²SCAN+SOC single point with band energies, 3 runs (14 atoms, 48 k-points): from 10 s (bands at 11 k-points) to 29 s (bands at 59 k-points) on 16 vCPUs (Intel Xeon), summing to 53 s.", "BoltzTraP2, band interpolation and Boltzmann transport (14 atoms, 16 bands, 73 irreducible k-points): 7 s on 4 vCPUs (AMD EPYC).", "BoltzTraP2, band interpolation and search for valleys (14 atoms, 16 bands, 73 irreducible k-points): 3 s on 4 vCPUs (AMD EPYC).", "Together these used 15 vCPU-minutes."]}}